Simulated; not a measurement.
{"formula": "Ca2RhIn3", "space_group": "P6_3/mmc", "property": "electric field gradients and quadrupole couplings", "method": {"name": "r²SCAN", "program": "dft", "known_error": "In our tests on 74 crystals, 83 quadrupole couplings of various elements lay typically 10% from the measured ones, and within 25% four times in five, though small ones can be far off."}, "notes": ["The gradients are for atoms at rest. Vzz is the tensor's principal value of largest size. A coupling is the size of eQVzz/h, for the isotope's tabulated quadrupole moment Q (Stone, IAEA, INDC(NDS)-0833, 2021).", "Spin–orbit coupling is left out, which can move the gradients at and beside In. In our tests it moved some heavy elements' by next to nothing, and Bi's in Bi₂Se₃ by over half."], "caution": "Some of these results are doubtful; see the notes after them.", "structure": {"cell": {"a": 5.938, "c": 9.154}, "sites": [["Ca", "4f", "1/3", "2/3", 0.0539], ["Rh", "2a", 0, 0, 0], ["In", "6h", 0.8366, 0.6732, 0.25]], "relaxed_in": "r²SCAN", "starting_structure": "a calculated one from the Alexandria database"}, "values": {"sites": {"Ca": {"Vzz_1e21_V_per_m2": 1.46, "asymmetry": 0.0, "isotope": "43Ca", "quadrupole_coupling_size_MHz": 1.44, "highest_NQR_line_MHz": 0.308}, "Rh": {"Vzz_1e21_V_per_m2": -0.11, "asymmetry": 0.0}, "In": {"Vzz_1e21_V_per_m2": -12.9, "asymmetry": 0.08, "Vzz_axis": "along c", "isotope": "115In", "quadrupole_coupling_size_MHz": 241, "highest_NQR_line_MHz": 40.2}}}, "ground_state": {"method": "r²SCAN", "program": "dft", "energy_above_hull_meV_per_atom": 39, "magnetic_order": "none"}, "notes_on_the_results": {"notes": ["By Löwdin's projections, In's p orbital along the axis of Vzz holds 0.94 electrons, and the two across it 0.73 each on average. These counts move charge from anions to cations, so they compare only between sites with like neighbours, and to about 0.03 electron. In our tests such counts followed large changes of a gradient, but not always those of about 10%.", "At Ca and Rh, a coarser mesh of k-points may change the gradient by up to a quarter, or by 0.04 × 10²¹ V/m² where it is small."]}, "run_times": {"this_property": ["r²SCAN single point with electric field gradients (12 atoms, 847 k-points): 9 s on 16 vCPUs (AMD EPYC).", "r²SCAN single point with electric field gradients (12 atoms, 486 k-points): 19 s on 4 vCPUs (AMD EPYC).", "r²SCAN single point (12 atoms, 486 k-points): 36 s on 4 vCPUs (AMD EPYC).", "Together these used 6.1 vCPU-minutes."]}}